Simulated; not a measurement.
{"title": "A matched pair for the selective deposition of Mo: MoCl₅, with SiMe₃(NMe₂) as the inhibitor, on Co(0001) and on SiO₂", "precursor": "MoCl₅ [molybdenum pentachloride]", "inhibitor": "SiMe₃(NMe₂) [(dimethylamino)trimethylsilane]", "co-reactant": "H₂ [hydrogen]", "series": ["Selective deposition: MoCl₅ [molybdenum pentachloride], after SiMe₃(NMe₂) [(dimethylamino)trimethylsilane], on two surfaces. The first is each member in turn, and the second is amorphous SiO₂ with 4.1 OH per nm²", "Selective deposition: each precursor, after SiMe₃(NMe₂) [(dimethylamino)trimethylsilane], on two surfaces. The first is bare Co(0001), and the second is amorphous SiO₂ with 4.1 OH per nm²", "Selective deposition: MoCl₅ [molybdenum pentachloride], after each inhibitor, on two surfaces. The first is bare Co(0001), and the second is amorphous SiO₂ with 4.1 OH per nm²"], "method": "Plane-wave PAW DFT, on periodic slabs. Learned potentials quenched any glass and proposed the poses and paths, and r²SCAN+rVV10 refined the lowest, so it gives the structures, bond lengths and charges. The other functionals' energies are single points on those structures, with hybrids only where the slab has a gap. A lower pose or path may exist, and only a few sorts of first reaction were searched. On a layer those were up to three sorts at what is left of the surface, and one attack on the inhibitor.", "known_errors": "Such calculations failed our test of whether they predict a measured selectivity. A kinetic rule, which we fixed beforehand, turned their energies into a call of growth on one surface, on the other, or with no selectivity. It was right for 22 of 50 published cases (44%), where always saying “no selectivity” is right for 25. Of the 25 selective cases it got 6 and had 3 backwards, and it called 9 of the other 25 selective. Where all the functionals agreed it was right for 19 of 38. On 24 further cases it got 11, as does that same guess. This tests the slabs, the energies and that rule together, and says nothing of any one energy's accuracy. The simpler comparisons of rates that are given here weren't tested themselves, and neither they nor the methods' agreement should be read as a forecast of whether or where a film grows. Each surface is one small, ideal patch, which is taken to stay as it is. A rate is that of the most reactive site that was found, however scarce, so a face with few such sites can seem as reactive as one with many. Steps, grain boundaries, dirt, later reactions, the precursor's decomposition in the gas and the growth of nuclei are left out, so a ratio of first steps' rates isn't a film's selectivity. This method's transition states missed our check against measurements: r²SCAN+rVV10 put 18 of 19, mostly of small molecules on silicon and metals, lower against the gas than experiments do, and was off by 0.38 eV on average (76% of their mean size, or 3.7 decades in a rate at 250 °C), and rev-vdW-DF2 by 0.30 eV (59%). A second check judged r²SCAN+rVV10's mean errors by pass marks that we fixed beforehand. Its measurements are mostly of small molecules, and its desorptions mostly of weakly bound ones, near 200 K. The 55 free-energy barriers to desorption from metals were 22% off, mostly too high, which passes, but is no better than guessing one value for all (rev-vdW-DF2 was 30% off, mostly too low, and misses). Without Au and Ag r²SCAN+rVV10's error is 32%, which would miss. The 31 on bare oxides and graphite were 18% off, which passes (rev-vdW-DF2 was 29% off, and misses). The 20 prefactors of desorption were 1.5 decades off, mostly too high, which only just passes, but is no better than guessing one value for all. The 16 free-energy barriers to a first reaction on metals were 26% off, mostly too low, which misses (rev-vdW-DF2 was 26% off, mostly too low, and misses). The 14 free-energy barriers to a layer's decomposition on metals were 51% off, mostly too high, which misses, and is no better than guessing one value for all (rev-vdW-DF2 was 50% off, and misses). The worst was four times too high, in a perfect layer that left its fragments no free site, and 3 more layers gave no value. The 10 chances that a precursor reacts at a collision were 4.2 decades off, too high in 8, which misses, and is no better than guessing one value for all (rev-vdW-DF2 was 4.0 decades off, too high in 8, and misses). About half of those references are our estimates from the dose that saturates a face, whereas the calculation is for its best site. The 12 chances that H₂ or CH₄ reacts at a collision with a metal were 1.6 decades off, too high in 12, which passes (rev-vdW-DF2 was 1.0 decades off, too high in 10, and passes). The 43 full layers' densities were 27% off, which misses. On metals the outcome was right for 42 of 43 molecules that react on heating, and 18 of 27 that leave whole, which misses. Another 5 of its slowest cases hadn't ended. No rate was checked for a precursor of Mo, Ru or Hf, on a native oxide, or for any precursor on a layer. The SiO₂ slab isn't in its lowest form. The values here count from the slab as it was prepared, unless they say otherwise.", "definitions": "Energies are electronic ones, in eV, with no zero-point term. A binding energy, a top and a reaction energy count from the surface and the molecule apart, and are negative where they lie lower. A reaction's top is its highest saddle, or what stands in for one, and its products may lie higher still. Its barrier is that top above the whole molecule's bound state, as it's given. No barrier was searched between that state and the gas or a path's start, so the desorption barrier is taken as the binding's size. A reaction's values are those of the site where its path was followed, and its product may lie lower at another. A table of the fastest reaction's rates takes each method's own fastest at each temperature. But on a layer each reaction's way in from the gas was followed too, and gives the top where it's the harder step. A layer's loss counts from the intact layer, with any co-reactant apart. It's that of one of the better-held molecules, so a weaker one may go sooner, and the last ones later. A method that has no value for it is given r²SCAN+rVV10's in the fates. Those and the uptakes are a freshly dosed layer's, before any co-reactant. A star marks what is bound to the surface, and ·H a molecule or ligand that has taken up a hydrogen.", "rates": {"about": "Rates are by transition-state theory, from each named method's energies on r²SCAN+rVV10's structures, with a value for each temperature. The spread is the range of the methods' logarithms. rev-vdW-DF2 and optB88-vdW are close kin, so their agreement shows little. Gases are ideal, with their translation, rigid rotation, symmetry number and spin. Calculated vibrations are r²SCAN+rVV10's harmonic ones, of the whole molecule and of the surface's light atoms that it engages. A small imaginary one counts as real, and any under 50 cm⁻¹ is raised to that. Vibrations from the clean face are r²SCAN+rVV10's harmonic ones for the same sort of state without the inhibitor, so they leave out any entropy that crowding takes. Estimated vibrations come from a rule of ours, which turns a gas's rigid motions into soft vibrations and is fitted to calculated ones, so their prefactors are only typical ones. On 919 calculated states, most of them outside that fit, it misses the free energy's thermal part by 12% on average (about 13-fold in a rate at 280 °C), and by far more with bulky ligands, so it's shifted to match a like calculated state where there is one. Every site is taken to cover 0.2 nm², to match the calculated one, to ignore its neighbours and to trap each molecule that strikes it while it's empty. Desorption follows from that by detailed balance. “At once” marks a constant over kT/h, about 10¹³ s⁻¹, where this theory fails and no spread is given. A reaction's rate is how fast an unreacted site is converted for good, if that were its only reaction. A product can fall back until its by-product leaves, or until a further step uses it up, which is assumed to take a second. Only the time that a site spends unreacted is counted, so a rate can exceed that step's. A reaction with no barrier, whose product lies below the bound molecule, is taken straight from the gas, with no wait as that molecule, so its rate is an upper limit. A layer's group that leaves as a molecule counts as lost only once it's in the gas. An H atom that splits off an arriving molecule on a metal is assumed not to return. The rate includes the wait for a molecule, so it can't exceed the collisions, and methods that all reach that limit may still differ on the barrier. Tunnelling, other conformers and a weakly bound molecule's free gliding are left out, so the spread isn't the whole error. These are single steps on an ideal face, and not rates of growth.", "celsius": [250, 400, 550], "pressures_Pa": {"precursor": 10, "inhibitor": 100, "co-reactant": 100}}, "surfaces": {"Co(0001)": {"is": "bare Co(0001)", "work_function_eV": {"r²SCAN+rVV10": 5.11}}, "SiO₂": {"is": "amorphous SiO₂ with 4.1 OH per nm²", "note": "This is one patch of 1.5 nm² of one glass, whose sites differ from each other and from other patches'. It has strained small rings, and hollows about 5 Å deep.", "slab's_band_edges_from_the_vacuum_eV": {"r²SCAN+rVV10": {"highest_filled": -8.15, "lowest_empty": -1.93}, "HSE06-D3(BJ)": {"highest_filled": -9.09, "lowest_empty": -1.75}}}}, "precursor_on_the_clean_surfaces": {"Co(0001)": {"cell": "0.84 nm², 64 atoms before the gas, 3×3 k-points and 510 eV", "doubts": ["Some of these results are doubtful; see the notes after them."], "whole_molecule": {"held_by": "3 bonds between its Mo and the face's Co and 10 bonds between its Cl and the face's Co", "shortest_distances_Å": {"its Mo to the face's Co": 2.64, "its Cl to the face's Co": 2.32}, "its_most_stretched_bond": "Mo–Cl, by 22%", "bader_charge_of_the_bound_molecule_e": -1.38, "binding_energy_eV": {"r²SCAN+rVV10": -4.72, "rev-vdW-DF2": -3.93, "optB88-vdW": -3.9, "spread": "0.82 eV (17%)"}, "vibrations": "calculated", "desorption": {"log10_prefactor_per_second_at_400_C": 17.1, "log10_rate_constant_per_second": {"r²SCAN+rVV10": [-27.1, -17.2, -11.0], "rev-vdW-DF2": [-19.4, -11.3, -6.1], "optB88-vdW": [-19.2, -11.0, -5.9], "spread": [7.9, 6.2, 5.1]}}}, "fastest_reaction_by_r²SCAN+rVV10_at_400_C": {"equation": "MoCl₅ → MoCl₄* + Cl*", "doubts": ["Some of these results are doubtful; see the notes after them."], "sort": "scission of its Mo–Cl bond", "bader_charge_of_the_gas's_atoms_at_its_end_e": -1.61, "reaction_energy_eV": {"r²SCAN+rVV10": -5.56, "rev-vdW-DF2": -4.76, "optB88-vdW": -4.7, "spread": "0.86 eV (15%)"}, "vibrations": "calculated", "notes_on_the_results": {"doubts": ["No barrier was found on the path to its product, so its rate is an upper limit.", "Its reaction energy is that of a lower form of the product, to which no way was calculated."]}}, "log10_rate_of_the_fastest_reaction_per_site_per_second": {"r²SCAN+rVV10": [4.1, 4.1, 4.0], "rev-vdW-DF2": [4.1, 4.1, 4.0], "optB88-vdW": [4.1, 4.1, 4.0], "spread": [0.0, 0.0, 0.0]}, "notes_on_the_results": {"doubts": ["The bound molecule has a bond far longer than in the gas (Mo–Cl, by 22%), so it's only loosely called whole."]}}, "SiO₂": {"cell": "1.45 nm², 101 atoms before the gas, 1×1 k-points and 540 eV", "whole_molecule": {"held_by": "1 bond between its Mo and the face's O and 1 hydrogen bond between its Cl and the face's H", "shortest_distances_Å": {"its Mo to the face's O": 2.28, "its Cl to the face's H": 2.11}, "bader_charge_of_the_bound_molecule_e": -0.04, "binding_energy_eV": {"r²SCAN+rVV10": -1.08, "rev-vdW-DF2": -0.9, "optB88-vdW": -1.18, "HSE06-D3(BJ)": -1.15, "spread": "0.28 eV (26%)"}, "vibrations": "calculated", "desorption": {"log10_prefactor_per_second_at_400_C": 17.6, "log10_rate_constant_per_second": {"r²SCAN+rVV10": [8.3, 10.4, 11.7], "rev-vdW-DF2": [10.0, 11.7, 12.8], "optB88-vdW": [7.4, 9.7, 11.1], "HSE06-D3(BJ)": [7.6, 9.9, 11.3], "spread": [2.6, 2.0, 1.7]}}}, "fastest_reaction_by_r²SCAN+rVV10_at_400_C": {"equation": "O–H* + MoCl₅ → O–MoCl₄* + HCl", "doubts": ["Some of these results are doubtful; see the notes after them."], "sort": "exchange of its Cl with the face's O–H", "lengths_at_its_top_Å": {"O–H, parting": 1.83, "H–Cl, forming": 1.31, "Mo–O, forming": 1.96}, "barrier_eV": {"r²SCAN+rVV10": 0.66, "rev-vdW-DF2": 0.6, "optB88-vdW": 0.56, "HSE06-D3(BJ)": 0.64, "spread": "0.10 eV (15%)"}, "top_eV": {"r²SCAN+rVV10": -0.41, "rev-vdW-DF2": -0.31, "optB88-vdW": -0.62, "HSE06-D3(BJ)": -0.51, "spread": "0.31 eV (76%)"}, "reaction_energy_with_the_by_product_in_the_gas_eV": {"r²SCAN+rVV10": -0.2, "rev-vdW-DF2": -0.15, "optB88-vdW": -0.4, "HSE06-D3(BJ)": -0.35, "spread": "0.25 eV (125%)"}, "the_same_with_the_product_settled_to_a_lower_form_which_the_rates_do_not_use_eV": {"r²SCAN+rVV10": -0.67, "rev-vdW-DF2": -0.5, "optB88-vdW": -0.65, "HSE06-D3(BJ)": -0.72, "spread": "0.22 eV (33%)"}, "desorption_barrier_of_the_by_product_eV": {"r²SCAN+rVV10": 0.34, "rev-vdW-DF2": 0.31, "optB88-vdW": 0.4, "HSE06-D3(BJ)": 0.37, "spread": "0.09 eV (26%)"}, "vibrations": "calculated", "log10_prefactor_per_second_at_400_C": 13.3, "notes_on_the_results": {"doubts": ["Another proposed path, which might be lower, came to nothing in DFT."]}}, "log10_rate_of_the_fastest_reaction_per_site_per_second": {"r²SCAN+rVV10": [3.1, 2.3, 1.8], "rev-vdW-DF2": [2.2, 1.6, 1.2], "optB88-vdW": [4.1, 3.7, 3.1], "HSE06-D3(BJ)": [3.8, 3.0, 2.4], "spread": [1.9, 2.1, 1.9]}, "other_reactions": [{"equation": "MoCl₅ → MoCl₄* + Cl*", "no_result": "DFT followed it, but its top, its product or its rate was unsound, so its values are left out. As calculated it wasn't clearly faster than those that are given, though it might be."}]}}, "inhibitor_on_the_clean_surfaces": {"Co(0001)": {"cell": "0.84 nm², 64 atoms before the gas, 3×3 k-points and 510 eV", "whole_molecule": {"held_by": "1 bond between its N and the face's Co", "shortest_distances_Å": {"its N to the face's Co": 2.25}, "its_most_stretched_bond": "Si–N, by 5%", "bader_charge_of_the_bound_molecule_e": -0.02, "binding_energy_eV": {"r²SCAN+rVV10": -1.08, "rev-vdW-DF2": -0.84, "optB88-vdW": -0.97, "spread": "0.24 eV (22%)"}, "vibrations": "calculated", "desorption": {"log10_prefactor_per_second_at_400_C": 18.1, "log10_rate_constant_per_second": {"r²SCAN+rVV10": [8.7, 10.8, 12.1], "rev-vdW-DF2": [11.0, 12.6, "at once"], "optB88-vdW": [9.8, 11.7, 12.8], "spread": [2.3, 1.8, null]}}}, "fastest_reaction_by_r²SCAN+rVV10_at_400_C": {"equation": "SiMe₃(NMe₂) → C₅H₁₄NSi* + H*, by C–H scission", "doubts": ["Some of these results are doubtful; see the notes after them."], "sort": "scission of one of its C–H bonds", "lengths_at_its_top_Å": {"C–H, parting": 1.79}, "bader_charge_of_the_gas's_atoms_at_its_end_e": -0.66, "barrier_eV": {"r²SCAN+rVV10": 0.69, "rev-vdW-DF2": 0.56, "optB88-vdW": 0.62, "spread": "0.13 eV (19%)"}, "top_eV": {"r²SCAN+rVV10": -0.39, "rev-vdW-DF2": -0.29, "optB88-vdW": -0.35, "spread": "0.10 eV (26%)"}, "reaction_energy_eV": {"r²SCAN+rVV10": -1.29, "rev-vdW-DF2": -0.97, "optB88-vdW": -0.95, "spread": "0.34 eV (26%)"}, "vibrations": "calculated", "log10_prefactor_per_second_at_400_C": 13.9, "notes_on_the_results": {"doubts": ["By r²SCAN+rVV10 at 400 °C its H could return within a second, so its rate holds only if that H is carried off.", "Its reaction energy is that of a lower form of the product, to which no way was calculated."]}}, "log10_rate_of_the_fastest_reaction_per_site_per_second": {"r²SCAN+rVV10": [4.9, 4.1, 3.5], "rev-vdW-DF2": [4.0, 3.3, 2.9], "optB88-vdW": [4.6, 3.8, 3.3], "spread": [0.9, 0.8, 0.6]}, "other_reactions": [{"equation": "SiMe₃(NMe₂) → SiMe₃* + NMe₂*", "doubts": ["Some of these results are doubtful; see the notes after them."], "r²SCAN+rVV10": {"reaction_energy_eV": -1.26}, "notes_on_the_results": {"doubts": ["No path was found.", "On its path the molecule comes near its periodic image, so the values include that contact."]}}]}, "SiO₂": {"cell": "1.45 nm², 101 atoms before the gas, 1×1 k-points and 540 eV", "whole_molecule": {"held_by": "1 hydrogen bond between its N and the face's H", "shortest_distances_Å": {"its N to the face's H": 1.61}, "its_most_stretched_bond": "Si–N, by 3%", "bader_charge_of_the_bound_molecule_e": 0.12, "binding_energy_eV": {"r²SCAN+rVV10": -1.08, "rev-vdW-DF2": -1.06, "optB88-vdW": -1.3, "HSE06-D3(BJ)": -1.18, "ωB97M-V": -1.06, "spread": "0.24 eV (22%)"}, "vibrations": "calculated", "desorption": {"log10_prefactor_per_second_at_400_C": 18.2, "log10_rate_constant_per_second": {"r²SCAN+rVV10": [8.8, 10.9, 12.2], "rev-vdW-DF2": [9.0, 11.1, 12.4], "optB88-vdW": [6.7, 9.3, 10.9], "HSE06-D3(BJ)": [7.9, 10.2, 11.7], "ωB97M-V": [9.1, 11.1, 12.4], "spread": [2.4, 1.8, 1.5]}}}, "fastest_reaction_by_r²SCAN+rVV10_at_400_C": {"equation": "O–H* + SiMe₃(NMe₂) → O–SiMe₃* + HNMe₂", "doubts": ["Some of these results are doubtful; see the notes after them."], "sort": "exchange of its NMe₂ with the face's O–H", "lengths_at_its_top_Å": {"O–H, parting": 2.16, "H–N, forming": 1.02, "Si–O, forming": 1.93}, "barrier_eV": {"r²SCAN+rVV10": 0.45, "rev-vdW-DF2": 0.48, "optB88-vdW": 0.43, "HSE06-D3(BJ)": 0.54, "ωB97M-V": 0.38, "spread": "0.16 eV (36%)"}, "top_eV": {"r²SCAN+rVV10": -0.64, "rev-vdW-DF2": -0.59, "optB88-vdW": -0.87, "HSE06-D3(BJ)": -0.64, "ωB97M-V": -0.68, "spread": "0.28 eV (44%)"}, "reaction_energy_with_the_by_product_in_the_gas_eV": {"r²SCAN+rVV10": -0.99, "rev-vdW-DF2": -0.92, "optB88-vdW": -1.02, "HSE06-D3(BJ)": -1.01, "ωB97M-V": -1.0, "spread": "0.10 eV (10%)"}, "desorption_barrier_of_the_by_product_eV": {"r²SCAN+rVV10": 0.51, "rev-vdW-DF2": 0.47, "optB88-vdW": 0.66, "HSE06-D3(BJ)": 0.54, "ωB97M-V": 0.54, "spread": "0.19 eV (37%)"}, "vibrations": "calculated", "log10_prefactor_per_second_at_400_C": 12.1, "notes_on_the_results": {"doubts": ["An approximate top stands in for its transition state, so its rate is rough.", "Its top is a saddle that a separate search of ours found, and wasn't converged again here."]}}, "log10_rate_of_the_fastest_reaction_per_site_per_second": {"r²SCAN+rVV10": [3.3, 2.4, 1.7], "rev-vdW-DF2": [2.8, 2.0, 1.4], "optB88-vdW": [5.1, 4.1, 3.2], "HSE06-D3(BJ)": [3.3, 2.3, 1.7], "ωB97M-V": [3.7, 2.6, 2.0], "spread": [2.3, 2.1, 1.8]}}}, "inhibitor_layers": {"Co(0001)": {"form": "a layer of SiC₅H₁₄N from SiMe₃(NMe₂), held by N–Co and C–Co bonds (SiMe₃(NMe₂) → SiC₅H₁₄N* + ½ H₂)", "molecules_in_the_cell": 3, "molecules_per_nm2": 2.0, "height_Å": 5.9, "bonds_to_the_face": {"C–Co": {"for_each_molecule": 3.0, "mean_Å": 2.2}, "N–Co": {"for_each_molecule": 1.0, "mean_Å": 2.1}}, "share_of_the_face_hidden_from_above": 0.81, "widest_opening_from_above_Å": 2.8, "widest_opening_with_one_missing_Å": 6.4, "energy_of_adding_the_first_eV": {"r²SCAN+rVV10": -0.88, "rev-vdW-DF2": -0.63, "optB88-vdW": -0.64, "spread": "0.25 eV (28%)"}, "loss_by_heat": {"equation": "C₅H₁₄NSi* → CH₃* + C₄H₁₁NSi*", "doubts": ["Only the scission of one of each molecule's Si–C bonds was searched. Its other bonds may part far sooner.", "Some of these results are doubtful; see the notes after them."], "top_eV": {"r²SCAN+rVV10": 1.04, "rev-vdW-DF2": 0.93, "optB88-vdW": 1.03, "spread": "0.11 eV (11%)"}, "reaction_energy_eV": {"r²SCAN+rVV10": 0.1, "rev-vdW-DF2": 0.13, "optB88-vdW": 0.28, "spread": "0.18 eV (180%)"}, "vibrations": "calculated and estimated", "log10_rate_of_crossing_its_top_per_molecule_per_second": {"r²SCAN+rVV10": [2.9, 5.0, 6.4], "rev-vdW-DF2": [3.9, 5.9, 7.1], "optB88-vdW": [3.0, 5.1, 6.5], "spread": [1.0, 0.9, 0.7]}, "notes_on_the_results": {"doubts": ["By r²SCAN+rVV10 at 400 °C its product mostly falls back, so its rate of crossing is an upper limit on its decomposing by this path.", "In C₅H₁₄NSi* → CH₃* + C₄H₁₁NSi* nothing was followed to the gas. Its products lie where the path ended, which may be far above their lowest places. So the molecule may decompose nearly as fast as it crosses that top."]}}}, "SiO₂": {"form": "a layer of SiC₃H₉ from SiMe₃(NMe₂), held by Si–O bonds, in place of some of the face's H (SiMe₃(NMe₂) + H* → SiC₃H₉* + C₂H₇N)", "molecules_in_the_cell": 4, "molecules_per_nm2": 2.8, "height_Å": 3.1, "bonds_to_the_face": {"Si–O": {"for_each_molecule": 1.0, "mean_Å": 1.67}}, "share_of_the_face_hidden_from_above": 0.79, "widest_opening_from_above_Å": 3.2, "widest_opening_with_one_missing_Å": 5.1, "face's_protons_left_in_the_cell": {"O–H": 2}, "energy_of_adding_the_first_eV": {"r²SCAN+rVV10": -1.06, "rev-vdW-DF2": -0.97, "optB88-vdW": -1.11, "HSE06-D3(BJ)": -1.12, "ωB97M-V": -1.06, "spread": "0.15 eV (14%)"}, "loss_by_heat": {"equation": "C₃H₉OSi* + H* → C₃H₁₀OSi", "doubts": ["Some of these results are doubtful; see the notes after them."], "top_eV": {"r²SCAN+rVV10": 1.49, "rev-vdW-DF2": 1.39, "optB88-vdW": 1.46, "HSE06-D3(BJ)": 1.59, "ωB97M-V": 1.52, "spread": "0.20 eV (13%)"}, "reaction_energy_with_the_by_product_in_the_gas_eV": {"r²SCAN+rVV10": 2.16, "rev-vdW-DF2": 1.95, "optB88-vdW": 2.21, "HSE06-D3(BJ)": 2.31, "ωB97M-V": 2.17, "spread": "0.36 eV (17%)"}, "vibrations": "calculated and estimated", "log10_rate_per_molecule_per_second": {"r²SCAN+rVV10": [-1.4, 2.0, 4.1], "rev-vdW-DF2": [-0.4, 2.7, 4.7], "optB88-vdW": [-1.5, 2.2, 4.3], "HSE06-D3(BJ)": [-2.5, 1.3, 3.5], "ωB97M-V": [-1.7, 1.8, 3.9], "spread": [2.1, 1.4, 1.2]}, "notes_on_the_results": {"doubts": ["Its top has no imaginary vibration among the atoms that were moved, so it's very flat, or needs more of the face to move.", "A path with a saddle 0.28 eV lower was passed over, for its poorer product or its other stages.", "The step C₃H₉OSi* + H* → C₃H₁₀OSi uses up a cell's 2 remaining acidic H, so by itself it can take at most 2 of its 4 molecules, and only thins the layer.", "The layer is crowded, in that its weakest molecule gains 0.4 eV less than a lone one in r²SCAN+rVV10. Any one molecule's loss can relieve that, so a fast loss may only thin the layer."]}}, "loss_by_H₂": {"equation": "C₃H₉Si* + H₂ → C₃H₁₀Si + H*", "doubts": ["Some of these results are doubtful; see the notes after them."], "top_eV": {"r²SCAN+rVV10": 2.46, "rev-vdW-DF2": 2.38, "optB88-vdW": 2.44, "HSE06-D3(BJ)": 2.45, "ωB97M-V": 2.59, "spread": "0.21 eV (9%)"}, "reaction_energy_with_the_by_product_in_the_gas_eV": {"rev-vdW-DF2": 1.13, "optB88-vdW": 1.4, "HSE06-D3(BJ)": 1.21, "ωB97M-V": 1.29}, "vibrations": "calculated", "log10_rate_per_molecule_per_second": {"rev-vdW-DF2": [-19.4, -14.2, -10.9], "optB88-vdW": [-20.0, -14.7, -11.3], "HSE06-D3(BJ)": [-14.7, -11.3], "ωB97M-V": [-21.4, -15.8, -12.2]}, "notes_on_the_results": {"doubts": ["The layer is crowded, in that its weakest molecule gains 0.4 eV less than a lone one in r²SCAN+rVV10. Any one molecule's loss can relieve that, so a fast loss may only thin the layer."]}}}}, "precursor_on_a_full_layer": {"Co(0001)": {"note": "These take the layer as given, though r²SCAN+rVV10 doesn't show it to stay at 250 or 400 or 550 °C.", "cell": "1.47 nm², with 175 atoms in the slab and its layer, 2×2 k-points and a cutoff of 510 eV", "doubts": ["Some of these results are doubtful; see the notes after them."], "not_searched": ["No further reaction was searched, since in the learned potential the precursor reacts freely with the face itself."], "whole_molecule": {"held_by": "bonding of its Mo to the face's Co and bonding of its Cl to the face's Co", "shortest_distances_Å": {"its Cl to the face's Co": 2.36, "its Mo to the face's Co": 2.37}, "height_of_its_Mo_above_the_undisturbed_layer's_highest_heavy_atom_Å": -3.1, "bader_charge_of_the_bound_molecule_e": -1.7, "binding_energy_eV": {"r²SCAN+rVV10": -4.65, "rev-vdW-DF2": -3.99, "optB88-vdW": -4.08, "spread": "0.66 eV (14%)"}, "vibrations": "estimated", "desorption": {"log10_prefactor_per_second_at_400_C": 17.9, "log10_rate_constant_per_second": {"r²SCAN+rVV10": [-25.6, -15.9, -9.7], "rev-vdW-DF2": [-19.2, -10.9, -5.7], "optB88-vdW": [-20.1, -11.6, -6.2], "spread": [6.4, 5.0, 4.0]}}}, "fastest_reaction_by_r²SCAN+rVV10_at_400_C": {"equation": "MoCl₅ → MoCl₄* + Cl*", "doubts": ["Some of these results are doubtful; see the notes after them."], "sort": "scission of its Mo–Cl bond", "lengths_at_its_top_Å": {"Mo–Cl, parting": 3.41}, "barrier_eV": {"r²SCAN+rVV10": 0.36, "rev-vdW-DF2": 0.3, "optB88-vdW": 0.25, "spread": "0.11 eV (31%)"}, "top_eV": {"r²SCAN+rVV10": -4.29, "rev-vdW-DF2": -3.69, "optB88-vdW": -3.83, "spread": "0.60 eV (14%)"}, "reaction_energy_eV": {"r²SCAN+rVV10": -4.31, "rev-vdW-DF2": -3.72, "optB88-vdW": -3.85, "spread": "0.59 eV (14%)"}, "vibrations": "from the clean face and estimated", "log10_prefactor_per_second_at_400_C": 13.2, "notes_on_the_results": {"doubts": ["By r²SCAN+rVV10 at 400 °C its product mostly falls back, so its rate rests on the assumed further step, and would be higher if that is quicker.", "Its saddle wasn't followed down to the reactants and the products.", "The search moved inhibitors by up to 2.5 Å across the face, and the energies include that. No barrier to those moves was calculated, so the layer may block more than this shows."]}}, "log10_rate_of_the_fastest_reaction_per_site_per_second": {"r²SCAN+rVV10": [-3.3, -2.6, -2.1], "rev-vdW-DF2": [-2.6, -2.0, -1.6], "optB88-vdW": [-2.2, -1.7, -1.4], "spread": [1.1, 0.9, 0.7]}, "notes_on_the_results": {"doubts": ["The search moved inhibitors by up to 2.5 Å across the face, and the energies include that. No barrier to those moves was calculated, so the layer may block more than this shows."]}}, "SiO₂": {"note": "These take the layer as given, though r²SCAN+rVV10 doesn't show it to stay at 400 or 550 °C.", "cell": "1.45 nm², with 149 atoms in the slab and its layer, 1×1 k-points and a cutoff of 540 eV", "not_searched": ["The clean face's reaction MoCl₅ → MoCl₄* + Cl* wasn't searched here."], "whole_molecule": {"held_by": "no bond or hydrogen bond, going by distances", "shortest_distances_Å": {"its Cl to an inhibitor's H": 2.87}, "height_of_its_Mo_above_the_undisturbed_layer's_highest_heavy_atom_Å": 1.3, "bader_charge_of_the_bound_molecule_e": -0.01, "binding_energy_eV": {"r²SCAN+rVV10": -0.56, "rev-vdW-DF2": -0.51, "optB88-vdW": -0.76, "HSE06-D3(BJ)": -0.73, "spread": "0.25 eV (45%)"}, "vibrations": "estimated", "desorption": {"log10_rate_constant_per_second": {"r²SCAN+rVV10": [12.5, "at once", "at once"], "rev-vdW-DF2": [13.0, "at once", "at once"], "optB88-vdW": [10.6, 12.0, 12.8], "HSE06-D3(BJ)": [10.9, 12.2, 12.9], "spread": [2.4, null, null]}}}, "fastest_reaction_by_r²SCAN+rVV10_at_400_C": {"equation": "O–[C₃H₉Si]* + MoCl₅ → O–MoCl₄* + [C₃H₉Si]Cl, where the inhibitor's group is in square brackets", "sort": "an attack across the Si–O bond that anchors the inhibitor", "lengths_at_its_top_Å": {"Si–O, parting": 2.84, "Si–Cl, forming": 3.61, "Mo–O, forming": 1.97}, "barrier_eV": {"r²SCAN+rVV10": 1.67, "rev-vdW-DF2": 1.73, "optB88-vdW": 1.61, "HSE06-D3(BJ)": 1.74, "spread": "0.13 eV (8%)"}, "top_eV": {"r²SCAN+rVV10": 1.11, "rev-vdW-DF2": 1.22, "optB88-vdW": 0.86, "HSE06-D3(BJ)": 1.01, "spread": "0.36 eV (32%)"}, "reaction_energy_with_the_by_product_in_the_gas_eV": {"r²SCAN+rVV10": 0.11, "rev-vdW-DF2": 0.23, "optB88-vdW": 0.24, "HSE06-D3(BJ)": 0.0, "spread": "0.24 eV (218%)"}, "desorption_barrier_of_the_by_product_eV": {"r²SCAN+rVV10": 0.28, "rev-vdW-DF2": 0.19, "optB88-vdW": 0.57, "HSE06-D3(BJ)": 0.31, "spread": "0.38 eV (136%)"}, "vibrations": "estimated", "log10_prefactor_per_second_at_400_C": 12.2}, "log10_rate_of_the_fastest_reaction_per_site_per_second": {"r²SCAN+rVV10": [-12.0, -9.5, -7.8], "rev-vdW-DF2": [-13.1, -10.3, -8.5], "optB88-vdW": [-9.6, -7.6, -6.3], "HSE06-D3(BJ)": [-11.1, -8.7, -7.2], "spread": [3.5, 2.7, 2.2]}, "other_reactions": [{"equation": "O–H* + MoCl₅ → O–MoCl₄* + HCl", "doubts": ["Some of these results are doubtful; see the notes after them."], "r²SCAN+rVV10": {"top_eV": 1.68, "reaction_energy_with_the_by_product_in_the_gas_eV": 0.57}, "notes_on_the_results": {"doubts": ["Its saddle wasn't followed down to the reactants and the products."]}}]}}, "precursor_on_a_layer_with_one_molecule_missing": {"Co(0001)": {"note": "These take the layer as given, though r²SCAN+rVV10 doesn't show it to stay at 250 or 400 or 550 °C.", "cell": "1.47 nm², with 154 atoms in the slab and its layer, 2×2 k-points and a cutoff of 510 eV", "not_searched": ["No further reaction was searched, since in the learned potential the precursor reacts freely with the face itself."], "whole_molecule": {"held_by": "bonding of its Mo to the face's Co and bonding of its Cl to the face's Co", "shortest_distances_Å": {"its Cl to the face's Co": 2.35, "its Mo to the face's Co": 2.4}, "height_of_its_Mo_above_the_undisturbed_layer's_highest_heavy_atom_Å": -3.1, "bader_charge_of_the_bound_molecule_e": -1.61, "binding_energy_eV": {"r²SCAN+rVV10": -5.25, "rev-vdW-DF2": -4.61, "optB88-vdW": -4.67, "spread": "0.64 eV (12%)"}, "vibrations": "estimated", "desorption": {"log10_prefactor_per_second_at_400_C": 17.9, "log10_rate_constant_per_second": {"r²SCAN+rVV10": [-31.4, -20.4, -13.4], "rev-vdW-DF2": [-25.2, -15.5, -9.5], "optB88-vdW": [-25.8, -16.0, -9.9], "spread": [6.2, 4.9, 3.9]}}}, "fastest_reaction_by_r²SCAN+rVV10_at_400_C": {"equation": "MoCl₅ → MoCl₄* + Cl*", "doubts": ["Some of these results are doubtful; see the notes after them."], "sort": "scission of its Mo–Cl bond", "lengths_at_its_top_Å": {"Mo–Cl, parting": 3.04}, "barrier_eV": {"r²SCAN+rVV10": 0.05, "rev-vdW-DF2": 0.15, "optB88-vdW": 0.15, "spread": "0.10 eV"}, "top_eV": {"r²SCAN+rVV10": -5.2, "rev-vdW-DF2": -4.46, "optB88-vdW": -4.52, "spread": "0.74 eV (14%)"}, "reaction_energy_eV": {"r²SCAN+rVV10": -5.23, "rev-vdW-DF2": -4.45, "optB88-vdW": -4.51, "spread": "0.78 eV (15%)"}, "vibrations": "from the clean face and estimated", "log10_prefactor_per_second_at_400_C": 13.2, "notes_on_the_results": {"doubts": ["By r²SCAN+rVV10 at 400 °C its product mostly falls back, so its rate rests on the assumed further step, and would be higher if that is quicker, as when its parts move apart on the metal or one of them desorbs."]}}, "log10_rate_of_the_fastest_reaction_per_site_per_second": {"r²SCAN+rVV10": [-0.2, -0.2, -0.1], "rev-vdW-DF2": [-1.6, -1.2, -1.0], "optB88-vdW": [-1.6, -1.3, -1.0], "spread": [1.4, 1.1, 0.9]}}, "SiO₂": {"note": "These take the layer as given, though r²SCAN+rVV10 doesn't show it to stay at 400 or 550 °C.", "cell": "1.45 nm², with 137 atoms in the slab and its layer, 1×1 k-points and a cutoff of 540 eV", "not_searched": ["The clean face's reaction MoCl₅ → MoCl₄* + Cl* wasn't searched here."], "whole_molecule": {"held_by": "no bond or hydrogen bond, going by distances", "shortest_distances_Å": {"its Cl to the face's Si": 3.53}, "height_of_its_Mo_above_the_undisturbed_layer's_highest_heavy_atom_Å": 0.4, "bader_charge_of_the_bound_molecule_e": 0.0, "binding_energy_eV": {"r²SCAN+rVV10": -0.66, "rev-vdW-DF2": -0.58, "optB88-vdW": -0.86, "HSE06-D3(BJ)": -0.81, "spread": "0.28 eV (42%)"}, "vibrations": "estimated", "desorption": {"log10_prefactor_per_second_at_400_C": 16.5, "log10_rate_constant_per_second": {"r²SCAN+rVV10": [11.6, 12.7, "at once"], "rev-vdW-DF2": [12.4, "at once", "at once"], "optB88-vdW": [9.6, 11.2, 12.2], "HSE06-D3(BJ)": [10.1, 11.6, 12.5], "spread": [2.8, null, null]}}}, "fastest_reaction_by_r²SCAN+rVV10_at_400_C": {"equation": "O–H* + MoCl₅ → O–MoCl₄* + HCl", "sort": "exchange of its Cl with the face's O–H", "lengths_at_its_top_Å": {"O–H, parting": 1.31, "H–Cl, forming": 1.47, "Mo–O, forming": 1.99}, "barrier_eV": {"r²SCAN+rVV10": 0.84, "rev-vdW-DF2": 0.98, "optB88-vdW": 0.98, "HSE06-D3(BJ)": 1.0, "spread": "0.16 eV (19%)"}, "top_eV": {"r²SCAN+rVV10": 0.18, "rev-vdW-DF2": 0.41, "optB88-vdW": 0.12, "HSE06-D3(BJ)": 0.19, "spread": "0.29 eV (161%)"}, "reaction_energy_with_the_by_product_in_the_gas_eV": {"r²SCAN+rVV10": 0.12, "rev-vdW-DF2": 0.32, "optB88-vdW": 0.11, "HSE06-D3(BJ)": 0.03, "spread": "0.29 eV (242%)"}, "vibrations": "calculated and from the clean face and estimated", "log10_prefactor_per_second_at_400_C": 12.1, "notes_on_the_results": {"doubts": ["In DFT its products didn't keep the equation's bonds while they lay together on the surface, so only their energy apart is given."]}}, "log10_rate_of_the_fastest_reaction_per_site_per_second": {"r²SCAN+rVV10": [-2.1, -1.8, -1.5], "rev-vdW-DF2": [-4.3, -3.5, -3.0], "optB88-vdW": [-1.5, -1.3, -1.2], "HSE06-D3(BJ)": [-2.2, -1.9, -1.6], "spread": [2.8, 2.2, 1.8]}, "other_reactions": [{"equation": "O–[C₃H₉Si]* + MoCl₅ → O–MoCl₄* + [C₃H₉Si]Cl, where the inhibitor's group is in square brackets", "doubts": ["Some of these results are doubtful; see the notes after them."], "r²SCAN+rVV10": {"top_eV": 1.19, "reaction_energy_with_the_by_product_in_the_gas_eV": -0.05}, "notes_on_the_results": {"doubts": ["Its saddle wasn't followed down to the reactants and the products."]}}]}}, "comparison": {"about": "These are calculated steps on ideal slabs, and no forecast of whether or where a film grows, even where the methods agree. A rule that we built on such steps called 22 of 50 published cases of selective deposition rightly (44%), where always saying “no selectivity” gets 25. What follows comes from the same states as the rates above. The precursor's uptake is how often an empty site gains it for at least a second. Where the bound molecule stays that long, every collision is assumed to count, less any that a calculated saddle before that state turns back. Otherwise it's the collisions times the chance of its likeliest reaction that leaves its central atom there. It has a range where a product can fall back or carry that atom off, or where the whole molecule, if it ignored its neighbours, would fill most sites but leaves within a second, as the further step that uses that state up takes a second or no time. Where r²SCAN+rVV10 has a by-product leave within that second, its calculated exit is the further step, and gives no range. By our own criterion the inhibitor stays where a lone molecule takes the layer's form within 100 s at 100 Pa, and then can't return to the gas within a second. A form that loses an H to a metal, or an acidic one to a bare metallic nitride's N or a metal's adsorbed O (whose hop to the metal is assumed), stays instead unless it's over 0.2 eV uphill in free energy, with that H adsorbed or gone as H₂ at 0.1 Pa, and always where we lack the H's energy. The layer is then taken to be complete, unless heat removes one of its molecules, or takes one over the top of a scission on a metal (other than a β hydrogen's), within a second, which may only thin it, and the precursor then has no rate. Nor has it where a form that wouldn't last crosses such a top, or loses one of two fragments other than H, sooner than it returns to the gas. Otherwise, where no form stays the surface is taken to be clean, though a few molecules may still break there, and where only another form does, whose layer wasn't calculated, the precursor has no rate. A layer is full by our own cut-off on what a further molecule gains, and a missing molecule's site is as it was before the inhibitor came. Further bonds, cross-links and reactions of a molecule's leftover ligands are left out, and only a few sorts of loss were searched. A form that has given off a by-product is assumed not to return, though on a hydroxylated oxide it might, by taking a neighbouring OH's proton.", "the_inhibitor's_fate": {"Co(0001)": {"note": "These leave out a possible way of decomposing, which wasn't searched.", "r²SCAN+rVV10": ["thins or decomposes", "has no known fate (its layer's energies and a lone molecule's disagree)", "has no known fate (its layer's energies and a lone molecule's disagree)"], "rev-vdW-DF2": ["thins or decomposes", "doesn't stay but may leave fragments", "doesn't stay but may leave fragments"], "optB88-vdW": ["thins or decomposes", "doesn't stay but may leave fragments", "doesn't stay but may leave fragments"]}, "SiO₂": {"r²SCAN+rVV10": ["stays", "is thinned by heat", "is thinned by heat"], "rev-vdW-DF2": ["stays", "is thinned by heat", "is thinned by heat"], "optB88-vdW": ["stays", "is thinned by heat", "is thinned by heat"], "HSE06-D3(BJ)": ["stays", "is thinned by heat", "is thinned by heat"], "ωB97M-V": ["stays", "is thinned by heat", "is thinned by heat"]}}, "log10_of_the_precursor's_uptake_on_Co(0001)_over_that_on_SiO₂": {"without the inhibitor": {"r²SCAN+rVV10": [1.0, 1.8, 2.2], "rev-vdW-DF2": [2.0, 2.5, 2.8], "optB88-vdW": [0.0, 0.4, 1.0], "spread": [2.0, 2.1, 1.8]}}, "at_400_C": {"the inhibitor": "By r²SCAN+rVV10, on Co(0001) the inhibitor has no known fate (its layer's energies and a lone molecule's disagree), and on SiO₂ it is thinned by heat. On Co(0001) the inhibitor might stay by a reaction whose path wasn't found. On SiO₂ the inhibitor's own barrier is rough, as its top is no saddle. On SiO₂ heat removes a better-held molecule of the layer in very roughly 10^-2 s (C₃H₉OSi* + H* → C₃H₁₀OSi, +2.2 eV), but that uses up the acidic H, and so only thins it. What that leaves can differ from the calculated gap. By rev-vdW-DF2 and optB88-vdW, on Co(0001) it doesn't stay but may leave fragments.", "without the inhibitor": "By r²SCAN+rVV10, on Co(0001) the precursor binds by 4.7 eV and stays, and is assumed to be taken up at every collision, which is an upper limit, as any barrier on its way in is left out. On Co(0001) its bound state already has a bond far longer than in the gas, and so is partly reacted. On SiO₂ the precursor is taken up by reacting (O–H* + MoCl₅ → O–MoCl₄* + HCl), at about 10^2 s⁻¹. On SiO₂ that reaction may have an easier way than the one that is given, so the rate may be too low. Its calculated uptake is at least tenfold faster on Co(0001) by r²SCAN+rVV10 and rev-vdW-DF2, but within tenfold on the two by optB88-vdW. It's over 1 s⁻¹ on both by all 3 methods."}}}